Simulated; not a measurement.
{"formula": "Pd7InGe2", "space_group": "I4/mmm", "property": "plasma frequency and Fermi velocity", "method": {"name": "r²SCAN", "program": "The DFT code and BoltzTraP2 26.3.1", "known_error": "In our tests on 28 metals, its plasma frequencies missed the measured ones by 13% in the median and were mostly too high, most of all in the magnets Fe and FeSn, at 1.7 and 2.6 times the measured."}, "notes": ["BoltzTraP2 interpolated the bands from 302 irreducible k-points. The sums over the Fermi surface are at 300 K, without spin–orbit coupling. The plasma frequency is Drude's, unscreened. All electrons are taken to have one mean free path λ, which isn't calculated. Correlations that make electrons heavier are left out."], "structure": {"cell": {"a": 4.037, "c": 19.862}, "sites": [["Pd", "2a", 0, 0, 0], ["Pd", "4d", 0, 0.5, 0.25], ["Pd", "8g", 0, 0.5, 0.1012], ["In", "2b", 0, 0, 0.5], ["Ge", "4e", 0, 0, 0.1733]], "relaxed_in": "r²SCAN", "starting_structure": "a calculated one from the Alexandria database"}, "values": {"plasma_frequency_eV": 4.75, "rms_fermi_velocity_1e5_m_per_s": 6.72, "resistivity_times_mean_free_path_1e-16_ohm_m2": 15.8, "lowest_plasma_frequency_eV": 4.49, "highest_plasma_frequency_eV": 5.24, "resistivity_times_mean_free_path_along_best_axis_1e-16_ohm_m2": 12.6, "resistivity_times_mean_free_path_along_worst_axis_1e-16_ohm_m2": 18.1}, "ground_state": {"method": "r²SCAN", "program": "dft", "energy_above_hull_meV_per_atom": 15, "magnetic_order": "none"}, "notes_on_the_results": {"notes": ["The plasma frequency is 4.49 eV in the ab plane and 5.24 along c, with a root mean square of 4.75. On their own k-mesh, these sums have 0.31 states per eV and atom at the Fermi level.", "The resistivity times λ is 18.1 × 10⁻¹⁶ Ω m² in the ab plane and 12.6 along c, with a harmonic mean of 15.8."]}, "run_times": {"this_property": ["r²SCAN single point with band energies (10 atoms, 288 k-points, bands at 60 k-points): 21 s on 4 vCPUs (AMD EPYC).", "r²SCAN single point with band energies, 4 runs (10 atoms, 288 k-points): from 10 s (bands at 157 k-points) to 19 s (bands at 320 k-points) on 16 vCPUs (AMD EPYC), summing to 64 s.", "BoltzTraP2, band interpolation and Boltzmann transport, 3 runs (10 atoms, 7 bands): from 11 s (60 irreducible k-points) to 12 s (157 irreducible k-points) on 4 vCPUs (AMD EPYC), summing to 34 s.", "Together these used 21 vCPU-minutes."]}}